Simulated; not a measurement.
{"formula": "Sr4Zr4O11", "space_group": "P1", "property": "band gap", "method": {"name": "HSE06, without phonons or spin–orbit coupling, but for the values that name the coupling", "program": "dft", "known_error": "In our tests on 150 semiconductors to which it gave 1 to 4 eV, HSE06 missed the measured gap by 0.3 eV on average, and was up to about 1 eV too narrow in ionic ones."}, "notes": ["HSE06's band edges were sought on its k-mesh, at points where the ground state's bands lie at or near their edges, and where its own levels pointed to a narrower gap. So a place that symmetry doesn't fix is usually taken from those bands, and is only rough.", "Coordinates of k are in the reciprocal axes of the conventional cell."], "values": {"band_gap_eV": 1.16, "gap_type": "indirect", "valence_top_at": "near k = (−0.33, 0.25, 0.02)", "conduction_bottom_at": "near k = (−0.09, 0.08, 0.01)", "least_direct_gap_eV": 1.28, "least_direct_gap_at": "near k = (0.29, −0.26, 0.01)", "band_gap_with_spin_orbit_eV": 1.14}, "structure": {"cell": {"a": 5.814, "b": 5.828, "c": 8.22, "alpha": 89.85, "beta": 89.99, "gamma": 90.02}, "sites": [["Sr", "1a", 0, 0, 0], ["Sr", "1a", 0.0069, 0.0442, 0.499], ["Sr", "1a", 0.5013, 0.5521, 0.4999], ["Sr", "1a", 0.5124, 0.4985, 0.0065], ["Zr", "1a", 0.0032, 0.5232, 0.7533], ["Zr", "1a", 0.0079, 0.5227, 0.2521], ["Zr", "1a", 0.5043, 0.0225, 0.7543], ["Zr", "1a", 0.5052, 0.0242, 0.253], ["O", "1a", 0.0782, 0.5422, 0.0039], ["O", "1a", 0.2235, 0.8064, 0.2934], ["O", "1a", 0.2296, 0.7948, 0.7117], ["O", "1a", 0.2938, 0.31, 0.289], ["O", "1a", 0.4327, 0.0345, 0.0045], ["O", "1a", 0.5735, 0.014, 0.5061], ["O", "1a", 0.7272, 0.7453, 0.7972], ["O", "1a", 0.7224, 0.7385, 0.2227], ["O", "1a", 0.7749, 0.2488, 0.7937], ["O", "1a", 0.7926, 0.2374, 0.2154], ["O", "1a", 0.9391, 0.5, 0.5057]], "relaxed_in": "r²SCAN", "starting_structure": "a calculated one from the Open Quantum Materials Database"}, "ground_state": {"method": "r²SCAN", "program": "dft", "energy_above_hull_meV_per_atom": 58, "band_gap_eV": 0.59, "magnetic_order": "none"}, "notes_on_the_results": {"notes": ["The gap with spin–orbit coupling is HSE06's, less the 0.02 eV that the coupling takes from the gap in r²SCAN on this structure."]}, "run_times": {"this_property": ["HSE06 single point with band energies (19 atoms, 60 k-points, bands at 9 k-points): 82 s on 16 vCPUs (AMD EPYC).", "r²SCAN+SOC single point with band energies (19 atoms, 60 k-points, with a search for the band edges over many further k-points): 2.4 min on 16 vCPUs (AMD EPYC).", "Together these used 60 vCPU-minutes.", "Of these, the runs added for a study of the band edges with spin–orbit coupling (methods run: r²SCAN+SOC) used 38 vCPU-minutes.", "A calculation may also rest on runs that weren't added for it."]}}